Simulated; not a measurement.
{"formula": "NpZn3P3", "space_group": "P6_3/mmc", "property": "optical response and colour of a metal", "method": {"name": "r²SCAN", "program": "dft", "known_error": "In our tests on 21 metals, its reflectance near 633 nm missed the measured one by 4 percentage points in the median, but by 19 to 28 in copper, TiN and AuAl₂, and in an earlier test by 38 in VN."}, "notes": ["The spectrum is that of independent particles, without local fields or spin–orbit coupling. The free electrons' damping isn't calculated, but taken as 0.1 eV. The transitions between bands are smeared by 0.1 eV, and their lifetimes, which would smooth peaks and dips, are left out.", "A reflectance is a flat surface's at normal incidence, and the colour is that of its mirror reflection in daylight. They and ε are means over polarisations. The film is free-standing and has that mean ε, and the sunlight is AM1.5G. The sphere is far smaller than the wavelength, and a value for a range is a mean over photon energy.", "These are the figures of the magnetic order that is given, and can change much with that order. The plasma energy and colour can be far off if the moments are false. Correlation, which makes the electrons of a narrow f band heavier, is left out, so the real plasma energies are probably lower. r²SCAN misplaces the f levels of Np, so the transitions from or to them are unreliable.", "The remaining notes are on the crystal's structure and ground state.", "A partly filled 5f shell has several states in r²SCAN, and a calculation can end in one that is up to 0.1 eV per atom above the lowest, with another gap and another ranking of the magnetic orders. In our tests, r²SCAN's volumes for metals with moments on uranium, plutonium or americium ran from 6% too small to 15% too large.", "The ground state's moments on neptunium are the spins alone, without the orbital moments that spin–orbit coupling brings. The real moments on neptunium, and their order, may be quite different, and in many such metals they vanish.", "DFT can miss strong correlation in the 5f bands of neptunium, so the real states at the Fermi level may be quite different.", "r²SCAN can give a metal moments that are too large, or that the real one lacks, and can choose the wrong order."], "caution": "Some of these results are doubtful; see the notes after them.", "structure": {"cell": {"a": 4, "c": 19.756}, "sites": [["Np", "2a", 0, 0, 0], ["Zn", "2c", "1/3", "2/3", 0.25], ["Zn", "4f", "1/3", "2/3", 0.6288], ["P", "2d", "1/3", "2/3", 0.75], ["P", "4f", "1/3", "2/3", 0.0859]], "relaxed_in": "r²SCAN", "starting_structure": "a guess, made by putting other elements into another crystal's structure, and relaxing or resizing it with learned potentials"}, "values": {"unscreened_plasma_energy_of_free_electrons_eV": null, "polarisation_of_plasmon_and_onset": "none, as they are those of the mean ε", "lowest_plasmon_eV": null, "interband_onset_eV": null, "reflectance_percent": {"450 nm": 40, "550 nm": 36, "633 nm": 32, "650 nm": 32}, "permittivity_at_633_nm": {"ε1": 12, "ε2": 4.2}, "interband_ε2": {"0.5 eV": 6.3, "0.75 eV": 13, "1 eV": 8.6, "1.25 eV": 4.5, "1.5 eV": 3.3, "2 eV": 4.1, "3 eV": 15, "5 eV": 13}, "colour_CIELAB": {"L*": 66, "a*": 0, "b*": -6, "C*": 6}, "sunlight_absorbed_by_an_opaque_piece_percent": 64, "daylight_through_a_10_nm_film_percent": 46, "width_of_hyperbolic_range_eV": 0.0, "absorption_of_a_small_sphere_in_water_um2_per_um3": {"400 to 700 nm": 5.1, "700 to 1350 nm": 3.9}, "mean_interband_ε2_from_800_to_2500_nm": 7.6}, "ground_state": {"method": "r²SCAN", "program": "dft", "energy_above_hull_meV_per_atom": 0, "magnetic_order": "ferromagnetic", "kind_of_order_is_decided_in_this_method": false}, "notes_on_the_results": {"notes": ["In this method it is a semimetal, whose few free carriers depend on how the Fermi level is smeared. Their plasma energy comes out about 1.4 eV (1.7 across c and 0.5 along c), which is too rough to count as a value, and the plasmon gets none either.", "Up to 8 eV, the mean ε₂ of the transitions between bands has local peaks of 13 at 0.8 eV and 16 at 3.4 eV. It is already over 1 at 0.3 eV, the lowest energy that is looked at, so no onset is given.", "At 633 nm, depending on the polarisation, it reflects 30% across c and 36% along c, a contrast of 6 points.", "Between 0.5 and 5 eV, a small sphere of it in water absorbs with its most prominent peak at 1.15 eV, where its cross-section for each volume is 5.4 μm² per μm³ and ε is 4.5 + 8.0i for the polarisation that absorbs most. By 5 eV that cross-section has risen further, to 40. The sphere's plasmon needs ε₁ near −3.5 and a small ε₂.", "The remaining notes are on the crystal's structure and ground state.", "The magnetic order is undecided, since the lowest states are too close to rank with confidence."]}, "run_times": {"this_property": ["r²SCAN single point with independent-particle optics (14 atoms, 588 k-points, 103 empty bands, k·p interpolation between the k-points, spin-polarised): 26 min on 16 vCPUs (AMD EPYC)."]}}